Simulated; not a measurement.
{"formula": "C30H44N2O4", "space_group": "P-1", "property": "spin–orbit splittings at the band edges", "method": {"name": "r²SCAN with spin–orbit coupling", "program": "dft", "known_error": "In our tests on 11 semiconductors with no atom heavier than tellurium, r²SCAN's split-off energies were typically 5% under the measured ones (in Carrier and Wei, arXiv:cond-mat/0403409), while its gaps are usually too narrow, and its spin splittings have had only one test against measurement (Sakano et al., arXiv:1205.3005)."}, "notes": ["The bands, and so the gap, were made self-consistent with spin–orbit coupling, with no atom moved.", "The crystal has an inversion, which with time reversal keeps every level twofold, so no band's spins are split.", "Coordinates of k are in the reciprocal axes of the conventional cell.", "The remaining notes are on the crystal's structure and ground state.", "In a crystal of molecules, the gap in r²SCAN+rVV10 was typically 35 to 45% narrower than by G₀W₀ in our tests."], "values": {"r²SCAN_gap_without_the_coupling_eV": 2.25, "r²SCAN_gap_with_the_coupling_eV": 2.25, "valence_top_at": "near k = (0.46, 0.04, −0.38)", "conduction_bottom_at": "zone-boundary point k = (0, 0.5, 0)", "valence_spin_splitting_meV": 0, "valence_spin_splitting_coefficient_α_eV_Å": 0, "conduction_spin_splitting_meV": 0, "conduction_spin_splitting_coefficient_α_eV_Å": 0}, "structure": {"cell": {"a": 5.489, "b": 10.999, "c": 10.903, "alpha": 91.71, "beta": 92.22, "gamma": 100.83}, "sites": [["C", "2i", 0.0169, 0.2404, 0.4634], ["C", "2i", 0.0275, 0.6688, 0.8881], ["C", "2i", 0.0226, 0.7825, 0.9706], ["C", "2i", 0.0957, 0.0509, 0.2999], ["C", "2i", 0.1256, 0.9594, 0.6376], ["C", "2i", 0.1633, 0.8657, 0.5555], ["C", "2i", 0.2146, 0.4252, 0.1129], ["C", "2i", 0.2157, 0.5421, 0.1913], ["C", "2i", 0.243, 0.2534, 0.4009], ["C", "2i", 0.2607, 0.8788, 0.9703], ["C", "2i", 0.2751, 0.1565, 0.3202], ["C", "2i", 0.2952, 0.1572, 0.7351], ["C", "2i", 0.4323, 0.3615, 0.4196], ["C", "2i", 0.4614, 0.6338, 0.1893], ["C", "2i", 0.4632, 0.7509, 0.2674], ["H", "2i", 0.0121, 0.247, 0.9355], ["H", "2i", 0.0654, 0.6981, 0.7942], ["H", "2i", 0.0643, 0.587, 0.1584], ["H", "2i", 0.1249, 0.3983, 0.5423], ["H", "2i", 0.1353, 0.1759, 0.0592], ["H", "2i", 0.1276, 0.9777, 0.2377], ["H", "2i", 0.1821, 0.625, 0.9189], ["H", "2i", 0.1375, 0.1991, 0.7055], ["H", "2i", 0.1767, 0.5182, 0.2863], ["H", "2i", 0.2547, 0.4509, 0.0183], ["H", "2i", 0.2533, 0.9597, 0.0298], ["H", "2i", 0.2628, 0.1215, 0.827], ["H", "2i", 0.2954, 0.9115, 0.8776], ["H", "2i", 0.3337, 0.8769, 0.5066], ["H", "2i", 0.3109, 0.7958, 0.2363], ["H", "2i", 0.3674, 0.3808, 0.1452], ["H", "2i", 0.4209, 0.8402, 1.0018], ["H", "2i", 0.3873, 0.4113, 0.7777], ["H", "2i", 0.3966, 0.6318, 0.6299], ["H", "2i", 0.4478, 0.1655, 0.2731], ["H", "2i", 0.4285, 0.7264, 0.3622], ["H", "2i", 0.4999, 0.6575, 0.094], ["O", "2i", 0.0263, 0.6699, 0.4592], ["O", "2i", 0.3153, 0.0569, 0.6512], ["N", "2i", 0.4036, 0.4509, 0.4952]], "relaxed_in": "r²SCAN+rVV10", "starting_structure": "a measured one from the Crystallography Open Database"}, "ground_state": {"method": "r²SCAN+rVV10", "program": "dft", "energy_above_hull_meV_per_atom": 132, "magnetic_order": "none"}, "notes_on_the_results": {"notes": ["Without the coupling, neither edge is a threefold level that lies clear of the other bands, so no split-off energy is given.", "The remaining notes are on the crystal's structure and ground state.", "Its volume ends 6% smaller than in the measured structure from which it began. The calculation leaves out thermal and zero-point expansion."]}, "run_times": {"this_property": ["r²SCAN single point, 2 runs (80 atoms): 12 s (63 k-points) and 14 s (20 k-points) on 16 vCPUs.", "r²SCAN single point with band energies, 3 runs (80 atoms, 20 k-points): from 15 s (bands at 81 k-points) to 21 s (bands at 45 k-points) on 16 vCPUs, summing to 51 s.", "r²SCAN+SOC single point with band energies (80 atoms, 20 k-points, with a search for the band edges over many further k-points): 35 s on 16 vCPUs (Intel Xeon).", "Together these used 30 vCPU-minutes."]}}